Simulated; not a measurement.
{"formula": "Ti3PdO", "space_group": "I4/mcm", "property": "relaxed structure and formation energy", "method": {"name": "r²SCAN", "program": "dft", "known_error": "On compounds other than oxides and halides in our tests, it missed measured formation enthalpies by 0.06 eV per atom and volumes by 1.6% on average. Its competing phases and elements may have used any of our builds. Put on one zero, their energies agreed within 0.13 meV per atom in nine of ten, but about one magnetic run in fifty ended in another state."}, "notes": ["A learned potential took the relaxation's first steps, and DFT finished it. No distortion of lower symmetry was looked for, except any that an order of spins or orbitals brings, so the crystal may be unstable against one.", "The hull is built from a list of measured and predicted phases of these elements, in the same method. Most of those were relaxed by a learned potential and then loosely by DFT, which in a few left the potential's cell as it was.", "In our tests the cohesive energies of 22 transition metals missed by 0.4 eV per atom on average, and a compound carries its elements' errors in proportion.", "The states at the Fermi level are averaged over about 0.1 eV.", "A label such as Ti1 counts that element's sites, in the structure's order.", "Our list of phases has no other structure of this formula, so none was compared.", "The relaxed crystal is itself among the listed phases, one from the Materials Project."], "caution": "Some of these results are doubtful; see the notes after them.", "values": {"formation_energy_eV_per_atom": -1.409, "energy_above_hull_meV_per_atom": 20, "cohesive_energy_eV_per_atom": 5.61, "band_gap_eV": 0.0, "states_at_fermi_level_per_eV_per_atom": 0.67, "unenhanced_sommerfeld_coefficient_mJ_per_K2_per_mol_of_atoms": 1.57, "density_g_per_cm3": 6.47, "volume_Å3_per_atom": 13.66, "magnetic_order": "ferromagnetic", "kind_of_order_is_decided_in_this_method": false, "net_moment_μB_per_formula_unit": 1.32, "dimensions_of_bonding": 3, "is_polar": false, "nearest_neighbours_Å": {"Ti–O": 2.04, "Ti–Pd": 2.68}, "neighbours": {"Ti1": "2 O at 2.13 Å (180° apart), 4 Pd at 2.83 Å and 8 Ti at 2.95 Å", "Ti2": "2 O at 2.04 Å (159° apart), 4 Pd (2 at 2.68 and 2 at 3.19 Å) and 9 Ti (4 at 2.88, 4 at 2.95 and 1 at 3.25 Å)", "Pd": "12 Ti (4 at 2.68, 4 at 2.83 and 4 at 3.19 Å)", "O": "6 Ti (4 at 2.04 and 2 at 2.13 Å) [OTi₆ octahedron]"}, "lowest_mixture_of_other_formulas": [{"formula": "Ti4Pd2O", "space_group": "Fd-3m", "share_of_atoms": 0.7, "formation_energy_eV_per_atom": -1.19, "structure_is_by_analogy": true}, {"formula": "Ti2O", "space_group": "Pnnm", "share_of_atoms": 0.3, "formation_energy_eV_per_atom": -1.986, "structure_is_by_analogy": true}], "energy_above_that_mixture_meV_per_atom": 20}, "structure": {"cell": {"a": 5.67, "c": 8.5}, "sites": [["Ti", "4a", 0, 0, 0.25], ["Ti", "8h", 0.203, 0.703, 0], ["Pd", "4b", 0, 0.5, 0.25], ["O", "4c", 0, 0, 0]], "relaxed_in": "r²SCAN", "before_relaxation": {"source": "a calculated one from the Materials Project", "space_group": "I4/mcm", "cell": {"a": 5.677, "c": 8.523}, "sites": [["Ti", "4a", 0, 0, 0.25], ["Ti", "8h", 0.2016, 0.7016, 0], ["Pd", "4b", 0, 0.5, 0.25], ["O", "4c", 0, 0, 0]]}}, "notes_on_the_results": {"notes": ["The formation energy is relative to ω-Ti (lower in r²SCAN than its usual form), fcc Pd (ferromagnetic in r²SCAN, unlike the real metal; the moments lower that metal by about 10 meV per Pd atom) and O₂ molecules.", "The magnetic order is undecided, since the lowest states are too close to rank with confidence. DFT often gives a metal weak moments that the real one lacks, so this one's may not be real."]}, "run_times": {"relaxation_and_ground_state": ["The learned potential PET-MAD, first guess at the structure, which DFT may not use (10 atoms): 13 s on 4 vCPUs (AMD EPYC).", "r²SCAN single point, 13 runs (10 atoms): from 8 s (7×7×7 k-mesh, light settings) to 77 s (7×7×7 k-mesh, spin-polarised, light settings) on 4 vCPUs (AMD EPYC), summing to 7.1 min.", "r²SCAN single point, 5 runs (spin-polarised, light settings): from 15 s (20 atoms, 150 k-points) to 38 s (10 atoms, 7×7×7 k-mesh) on 16 vCPUs (AMD EPYC), summing to 1.9 min.", "r²SCAN relaxation, 3 runs (10 atoms, 7×7×7 k-mesh, spin-polarised): from 14 s to 17 s (both of those: 6 steps) on 16 vCPUs (AMD EPYC), summing to 46 s.", "r²SCAN single point, 3 runs (20 atoms, 150 k-points, spin-polarised, light settings): 31 s to 2.9 min each on 16 vCPUs (AMD EPYC), summing to 4.1 min.", "r²SCAN single point with band energies (10 atoms, 576 k-points, bands at 153 k-points, spin-polarised): 20 s on 16 vCPUs (AMD EPYC).", "Together these used 2.4 vCPU-hours."]}}